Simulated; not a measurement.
{"formula": "Ba2HfZrN4", "space_group": "P4mm", "property": "lattice thermal conductivity", "of": {"temperature_K": 600}, "method": {"name": "the phonons' Boltzmann equation with three-phonon, four-phonon and isotope scattering, and wave-like tunnelling between branches, on forces from r²SCAN", "program": "The DFT code, phono3py 4.13 and FourPhonon 1.3, with our own scripts for the force constants", "known_error": "In our test of r²SCAN near 300 K on 7 crystals with such strongly damped phonons, it was typically a factor of 1.4 from the measured value, and mostly too low."}, "notes": ["Hf and Zr are ordered here on sites with like surroundings, over which a real sample may mix them at random. The conductivity is the ordered model's. Scattering by disorder is left out, so the disordered alloy's may be several times lower, above all where it mixes unlike masses.", "The conductivity is a mean over directions, for the perfect lattice as it is at 0 K, whether or not that survives to this temperature.", "The force constants were fitted to the forces in 140 randomly displaced supercells, with Born charges found by perturbation theory with r²SCAN.", "The strongest bonds set the cubic forces' share, which says little of a loosely held atom.", "The carriers' medians are weighted by the heat that each mode carries, and that of the free path needn't be the product of the other two. These medians follow whichever modes still carry the heat, so more scattering can raise them.", "Branches are counted from the lowest at each wavevector.", "The phonons' mesh has 1,183 wavevectors, and a listed mode's share of the heat is that of all its equivalent wavevectors together. The modes nearest Γ also stand for the longer waves that the mesh misses, so their shares, and those of the lowest frequencies, depend on the mesh. The four-phonon rates are sampled at random, so the lifetime and share of a mode that is scattered mostly that way can be far off.", "Tunnelling between branches is in the conductivity, and is left out of the shares of the heat and of the medians.", "An element's sites are numbered in the order in which the structure lists them.", "Wavevectors q are in the reciprocal axes of the conventional cell.", "The values leave out spin–orbit coupling.", "The remaining notes are on the crystal's structure and ground state.", "The gap in r²SCAN is typically 20 to 30% too narrow, by our tests."], "caution": "Some of these results are doubtful; see the notes after them.", "structure": {"cell": {"a": 4.15, "c": 8.404}, "sites": [["Ba", "1a", 0, 0, 0], ["Ba", "1b", 0.5, 0.5, 0.3034], ["Hf", "1a", 0, 0, 0.5603], ["Zr", "1b", 0.5, 0.5, 0.7336], ["N", "1a", 0, 0, 0.3248], ["N", "1b", 0.5, 0.5, 0.9701], ["N", "2c", 0.5, 0, 0.6427]], "relaxed_in": "r²SCAN", "starting_structure": "a calculated one from the Open Quantum Materials Database"}, "values": {"conductivity_W_per_m_K": 2.7, "conductivity_by_axis_W_per_m_K": {"a": 3.1, "b": 3.1, "c": 1.9}, "isotopically_pure_conductivity_W_per_m_K": 2.7, "conductivity_in_100_nm_grains_W_per_m_K": 2.3, "conductivity_by_axis_within_one_100_nm_grain_W_per_m_K": {"a": 2.7, "b": 2.7, "c": 1.6}, "frequency_below_which_heat_is_carried_in_100_nm_grains_cm-1": {"50%": 95, "90%": 502}, "percent_of_heat_by_the_lowest_three_branches_in_100_nm_grains": 42, "lattice_thermal_diffusivity_mm2_per_s": 1.3, "isochoric_heat_capacity_MJ_per_m3_K": 2.16, "heat_carriers": {"median_free_path_nm": 4.4, "median_speed_km_per_s": 2.4, "median_lifetime_ps": 2.7, "percent_of_heat_capacity_that_carries_half_the_heat": 4.7}, "frequency_below_which_heat_is_carried_cm-1": {"50%": 74, "90%": 471}, "percent_of_heat_by_frequency_cm-1": {"0 to 100": 59, "100 to 200": 11, "200 to 300": 7, "300 to 400": 8, "400 to 500": 7, "500 to 600": 7, "over 600": 2}, "percent_of_heat_by_branch": {"1": 21, "2": 13, "3": 16, "4": 3, "5": 5, "6": 3, "7 to 24": 40}, "modes_that_carry_the_most_heat": [{"branch": 3, "at": "q = (1/13, 0, 0)", "equivalent_wavevectors": 4, "frequency_cm-1": 30, "speed_km_per_s": 4.7, "lifetime_ps": 19, "percent_of_heat": 3.3}, {"branch": 3, "at": "q = (1/13, 0, 1/7)", "equivalent_wavevectors": 8, "frequency_cm-1": 39, "speed_km_per_s": 4.5, "lifetime_ps": 11, "percent_of_heat": 2.8}, {"branch": 1, "at": "q = (1/13, 0, 0)", "equivalent_wavevectors": 4, "frequency_cm-1": 14, "speed_km_per_s": 2.5, "lifetime_ps": 50, "percent_of_heat": 2.4}, {"branch": 2, "at": "q = (1/13, 0, 1/7)", "equivalent_wavevectors": 8, "frequency_cm-1": 26, "speed_km_per_s": 3.1, "lifetime_ps": 13, "percent_of_heat": 1.7}, {"branch": 1, "at": "q = (1/13, 0, 1/7)", "equivalent_wavevectors": 8, "frequency_cm-1": 20, "speed_km_per_s": 2.4, "lifetime_ps": 24, "percent_of_heat": 1.6}, {"branch": 2, "at": "q = (1/13, 0, 0)", "equivalent_wavevectors": 4, "frequency_cm-1": 23, "speed_km_per_s": 3.4, "lifetime_ps": 18, "percent_of_heat": 1.6}, {"branch": 1, "at": "q = (1/13, 1/13, 1/7)", "equivalent_wavevectors": 8, "frequency_cm-1": 21, "speed_km_per_s": 2.1, "lifetime_ps": 28, "percent_of_heat": 1.5}, {"branch": 3, "at": "q = (1/13, 1/13, 1/7)", "equivalent_wavevectors": 8, "frequency_cm-1": 54, "speed_km_per_s": 4.6, "lifetime_ps": 5.8, "percent_of_heat": 1.4}], "heat_capacity_weighted_anharmonic_linewidth_percent_of_frequency": 4.2, "cubic_forces_at_classical_thermal_displacements_percent_of_harmonic": 20, "four_phonon_percent_of_heat_carrying_phonons_scattering": 18, "tunnelling_percent_of_conductivity": 11}, "ground_state": {"method": "r²SCAN", "program": "dft", "energy_above_hull_meV_per_atom": 0, "magnetic_order": "none"}, "notes_on_the_results": {"notes": ["The conductivity would be 23% higher without four-phonon scattering, and 1% lower in the relaxation-time approximation.", "Our own correction for the longest sound waves, which phono3py's mesh samples poorly, gives 8% of the conductivity.", "The grains' walls are taken to scatter every phonon. The conductivity in grains includes 0.30 W/(m K) of tunnelling, which was calculated again with the walls' scattering added to the modes' widths. The values by axis within one grain include tunnelling.", "Tunnelling isn't calculated again for the mean values without four-phonon scattering and with one isotope of each element, but is held at 0.30 W/(m K).", "By the fitted force constants, the lowest optical mode at Γ is 72 cm⁻¹, moving the atoms mostly perpendicular to c, with 57% of its kinetic energy on Ba (48% on Ba1) and 26% on Hf; and the lowest mode of the waves that double the cell, at Z, is 39 cm⁻¹, moving the atoms mostly perpendicular to c, with 48% of its kinetic energy on Hf, 21% on Zr, 18% on Ba (17% on Ba2) and 14% on N. Under 40 cm⁻¹ the fit can be off by tens of cm⁻¹, and can hide a weak instability. A mode can be low because its atoms are heavy, so these shares needn't show which atom is held most loosely.", "At 600 K its phonons are strongly damped. Heat then also shifts their frequencies, which is left out, and can change the value by a third or more.", "A separate calculation of its harmonic spectrum, by frozen waves, found no imaginary mode at its own wavevectors."]}, "run_times": {"this_property": ["Drawing of randomly displaced supercells: 2 s on 4 vCPUs (AMD EPYC).", "r²SCAN single point, 130 runs: from 15 s (24 atoms, 12 k-points) to 30 s (32 atoms, 12 k-points) on 4 vCPUs (AMD EPYC), summing to 50 min.", "r²SCAN single point, 14 runs: from 10 s (40 atoms, 12 k-points) to 21 s (40 atoms, 3×3×3 k-mesh) on 16 vCPUs (AMD EPYC), summing to 3.0 min.", "r²SCAN DFPT permittivity and Born charges with their ground state (8 atoms, 100 k-points, further k-points of its own for the field's response): 49 s on 4 vCPUs (AMD EPYC).", "phono3py and FourPhonon, phonon Boltzmann transport with three-phonon scattering and randomly sampled four-phonon processes, after a fit of force constants to given forces (8 atoms, 1,183 three-phonon q-points): 3.1 min on 16 vCPUs (AMD EPYC).", "Together these used 5.0 vCPU-hours."]}}